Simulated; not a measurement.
{"material": "amorphous Ge₃₈Te₃₄Se₂₈", "family": "selector and phase-change alloys", "design": {"base": "Ge", "second": "Se", "second_percent": 28, "third": "Te", "third_percent": 34, "fourth": null, "fourth_percent": 0}, "nominal_atomic_percent": {"Ge": 38.0, "Se": 28.0, "Te": 34.0}, "method": "One cell of this glass, which learned potentials quenched from the melt and DFT then relaxed. One cell's values scatter about the glass's. The melts were cooled under a load, which was chosen to bring six trial glasses near their measured densities. So fast a quench leaves more disorder than a real glass has, and the composition may really crystallise or unmix. VASP then calculated the cells in r²SCAN+rVV10 at one k-point, without spin. A cell counts as relaxed if no force is over 0.15 eV/Å. A learned potential proposes how the ions follow a strain or a field, and directions in which it slides are pinned. That can leave one cell's modulus a fifth too high. The moduli are Voigt's averages, an upper bound. Neighbours are counted within 0.4 Å of the sum of their covalent radii but not across four-membered rings, and their means are over the atoms. The mean bond length averages each kind of bond's median. The formation energy is from the elements' crystals and molecules, whose runs had their own cutoff and k-meshes, with no correction. The electrons' responses are plain r²SCAN's. The spectrum is of independent electrons on a finer mesh, with the empty bands raised by HSE06's shift. Tauc's line is fitted where α is 100,000 to 400,000 per cm. The index is at 1550 nm, from that spectrum alone. The index leaves out the defects' absorption, below the Tauc gap or under 0.25 eV in r²SCAN. A nearly gapless cell's index can be a fifth from the others'.", "check_against_measurements": {"summary": "Against measurements on chalcogenide films and glasses, this method's mean error, and its root-mean-square error in a change, were: density 3% low and 4% (32 cases, and 1 with no value); Young's modulus 14% low and 20% (32 cases); index 7% high and 11% (18 cases); dielectric constant κ 4% high and 24% (8 cases, and 2 with no value); Tauc gap 22% low and 29% (27 cases). Over amorphous materials of all sorts, they were 1% high and 2% for 50 bond lengths, and 1% high and 13% for 53 coordination numbers. Between like materials the Tauc gap did no better than predicting no change. There were too few cases to judge dielectric constant κ. No formation energy or thermal conductivity was compared.", "properties": {"density": {"bar": "met", "least_change_taken_as_resolved": "10%"}, "Young's modulus": {"bar": "missed, with an error in a change of 20%, against a bar of 13% and 44% for predicting no change", "least_change_taken_as_resolved": "22%"}, "refractive index": {"bar": "missed, with an error in a change of 11%, against a bar of 3.5% and 22% for predicting no change", "least_change_taken_as_resolved": "13%"}, "mean bond length": {"bar": "missed, with an error in a change of 2.7% among films, against a bar of 2% and 22% for predicting no change", "least_change_taken_as_resolved": "4%"}, "mean coordination number": {"bar": "missed, with an error in a change of 13% (15% among films), against a bar of 10% and 69% for predicting no change", "least_change_taken_as_resolved": "17%"}}, "failed": {"Tauc gap, between like materials": "an error in a change of 29%, against a bar of 9% and 24% for predicting no change"}}, "atoms_in_the_cell": {"Ge": 38, "Se": 28, "Te": 34}, "density_g_per_cm3": 4.839, "youngs_modulus_gpa": 18.492, "mean_coordination": 2.74, "mean_bond_length_angstrom": 2.53, "formation_energy_ev_per_atom": -0.053, "static_dielectric_constant": 14.663, "refractive_index": 3.365, "tauc_gap_ev": 0.844, "bulk_modulus_gpa": 14.024, "shear_modulus_gpa": 7.222, "electronic_dielectric_constant": 9.738, "hse06_gap_between_levels_at_gamma_ev": 1.057, "failures": [], "structure_from_the_learned_potential": {"cubic_cell_side_angstrom": 14.667, "positions_angstrom": {"Ge": [[5.002, 6.313, 0.887], [1.46, 14.031, 5.767], [8.132, 9.258, 3.412], [12.472, 0.46, 13.925], [10.851, 3.473, 0.43], [1.447, 2.896, 1.77], [8.834, 12.459, 4.879], [8.288, 7.4, 8.396], [8.386, 7.853, 5.642], [12.488, 6.71, 14.6], [5.708, 3.954, 0.727], [1.798, 10.37, 5.303], [6.077, 11.539, 12.147], [1.89, 3.909, 9.256], [5.344, 4.995, 8.512], [1.44, 6.412, 0.637], [4.807, 11.723, 3.178], [7.518, 0.109, 6.955], [14.498, 1.274, 8.683], [14.359, 8.666, 2.736], [11.828, 8.38, 10.972], [12.283, 0.779, 1.68], [10.315, 1.167, 9.876], [9.316, 2.708, 2.262], [2.62, 12.064, 12.478], [11.922, 14.407, 6.799], [4.471, 13.156, 9.127], [1.052, 14.06, 0.527], [3.357, 0.332, 1.37], [9.205, 13.046, 12.683], [4.048, 2.408, 6.59], [6.024, 13.992, 12.138], [0.479, 7.171, 10.284], [11.204, 8.328, 3.184], [0.4, 10.123, 10.063], [6.703, 14.423, 9.787], [7.389, 3.687, 8.235], [5.28, 11.556, 5.621]], "Se": [[0.889, 11.893, 14.123], [7.574, 14.396, 4.541], [0.995, 8.51, 8.404], [10.83, 8.066, 5.509], [12.577, 10.238, 2.684], [10.4, 5.665, 14.355], [10.145, 0.459, 2.659], [4.126, 3.007, 9.341], [8.141, 10.956, 13.213], [9.351, 7.914, 1.822], [12.895, 6.674, 2.458], [1.736, 12.078, 10.227], [4.215, 10.433, 13.164], [12.952, 14.153, 8.998], [1.065, 8.753, 0.838], [12.901, 6.339, 10.281], [0.277, 2.697, 10.516], [3.931, 9.685, 6.25], [3.319, 6.307, 13.886], [1.901, 0.494, 7.963], [4.517, 13.544, 6.652], [2.307, 5.724, 10.672], [0.722, 8.249, 4.829], [6.686, 2.385, 6.336], [13.465, 2.812, 7.15], [7.499, 11.089, 6.358], [0.129, 0.894, 13.56], [0.814, 8.768, 11.978]], "Te": [[13.996, 13.712, 2.581], [7.117, 4.52, 13.271], [5.491, 13.437, 1.392], [9.171, 13.305, 10.005], [10.075, 4.358, 4.126], [12.53, 10.551, 9.756], [1.368, 4.359, 6.72], [1.872, 5.256, 2.935], [7.591, 5.576, 4.496], [9.532, 5.062, 8.194], [12.012, 9.022, 13.554], [4.131, 5.183, 6.169], [2.251, 11.566, 3.026], [4.254, 7.522, 3.043], [6.734, 2.375, 2.487], [7.715, 2.229, 10.39], [5.809, 7.319, 9.465], [3.508, 14.522, 12.439], [11.278, 2.406, 12.755], [11.701, 12.714, 13.338], [9.249, 8.41, 10.668], [11.245, 12.111, 5.892], [7.794, 0.292, 13.781], [9.031, 11.557, 2.487], [13.733, 0.984, 5.231], [0.24, 11.778, 6.803], [6.965, 7.205, 14.09], [3.594, 2.622, 14.545], [14.421, 5.261, 13.717], [12.866, 3.261, 2.15], [2.919, 1.547, 3.665], [10.012, 1.469, 7.147], [5.884, 9.568, 1.996], [6.099, 11.031, 9.59]]}}, "structure_relaxed_by_dft": {"cubic_cell_side_angstrom": 14.728, "positions_angstrom": {"Ge": [[5.212, 6.459, 0.837], [1.545, 14.025, 5.82], [8.122, 9.345, 3.252], [12.461, 0.324, 14.01], [11.031, 3.449, 0.424], [2.05, 2.691, 1.807], [8.789, 12.548, 4.884], [8.364, 7.823, 8.773], [7.999, 7.892, 5.412], [12.718, 6.682, 0.129], [5.932, 4.131, 0.446], [1.82, 10.311, 5.371], [5.967, 11.717, 12.119], [1.947, 3.826, 9.441], [5.264, 5.049, 8.702], [1.663, 6.432, 0.738], [4.757, 11.825, 3.172], [7.53, 0.415, 6.906], [14.553, 1.196, 8.745], [14.441, 8.582, 2.927], [11.856, 8.194, 11.4], [12.283, 0.675, 1.692], [10.269, 1.263, 9.828], [9.424, 2.78, 2.204], [2.427, 12.052, 12.531], [11.931, 14.462, 6.806], [4.383, 13.209, 9.134], [1.013, 13.766, 0.617], [3.463, 0.242, 0.869], [9.12, 13.181, 12.645], [4.068, 2.538, 6.316], [5.905, 14.202, 12.095], [0.494, 7.109, 10.497], [11.175, 8.397, 3.176], [0.283, 10.084, 10.266], [6.594, 14.659, 9.658], [7.332, 3.932, 8.081], [5.25, 11.582, 5.597]], "Se": [[0.61, 11.692, 14.003], [7.524, 14.488, 4.555], [0.843, 8.484, 8.584], [10.49, 8.227, 5.423], [12.733, 10.226, 2.908], [10.637, 5.661, 14.463], [10.162, 0.514, 2.719], [4.216, 3.053, 9.643], [8.083, 11.053, 13.037], [9.44, 8.136, 1.593], [12.947, 6.652, 2.659], [1.587, 12.083, 10.255], [4.155, 10.493, 13.09], [12.945, 14.156, 8.988], [1.162, 8.72, 1.09], [13.011, 6.22, 10.626], [0.325, 2.546, 10.636], [3.979, 9.663, 6.263], [3.476, 6.825, 13.994], [1.895, 0.453, 8.019], [4.428, 13.552, 6.665], [2.293, 5.637, 10.896], [0.826, 8.145, 4.972], [6.766, 2.652, 6.106], [13.548, 2.741, 7.223], [7.482, 11.114, 6.316], [0.062, 0.669, 13.753], [0.863, 8.758, 12.155]], "Te": [[13.88, 13.67, 2.716], [7.454, 4.919, 13.176], [5.642, 13.327, 1.303], [9.043, 13.472, 9.948], [9.947, 4.485, 4.088], [12.398, 10.353, 10.034], [1.348, 4.347, 6.92], [2.254, 5.15, 2.923], [7.457, 5.709, 3.868], [9.328, 5.452, 7.793], [12.324, 9.023, 13.872], [4.033, 5.345, 6.369], [2.195, 11.655, 3.158], [4.494, 7.507, 3.111], [6.858, 2.325, 2.051], [7.736, 2.393, 10.221], [5.822, 7.324, 9.715], [3.354, 14.567, 12.677], [11.322, 2.32, 12.821], [11.638, 12.735, 13.158], [9.363, 7.552, 11.339], [11.138, 12.158, 6.048], [7.71, 0.333, 13.83], [9.278, 11.602, 2.559], [13.795, 0.904, 5.252], [0.299, 11.749, 6.872], [7.065, 7.552, 14.043], [3.819, 2.937, 14.314], [14.676, 5.284, 13.917], [13.103, 3.102, 2.002], [3.389, 1.511, 3.832], [10.097, 1.57, 7.074], [5.82, 9.727, 1.907], [6.049, 11.156, 9.563]]}}, "run_times": ["melt and quench on a learned NEP in LAMMPS, and an anneal on PET-MAD-S 1.6, 6 runs (100 atoms): 740 to 1,062 s each on 4 vCPUs (AMD EPYC, Intel Xeon).", "r²SCAN+rVV10 relaxation in VASP, 6 runs (100 atoms): 411 to 1,327 s each on 16 vCPUs (AMD EPYC, Intel Xeon).", "r²SCAN response to a field in VASP, 3 runs (100 atoms): 1,744 to 2,375 s each on 16 vCPUs (AMD EPYC).", "r²SCAN+rVV10 force constants in VASP, 3 runs (100 atoms): 442 to 1,626 s each on 16 vCPUs (AMD EPYC, Intel Xeon).", "r²SCAN+rVV10 elastic constants in VASP, 6 runs (100 atoms): 751 to 1,613 s each on 16 vCPUs (AMD EPYC).", "HSE06 levels in VASP, 4 runs (100 atoms): 226 to 365 s each on 16 vCPUs (AMD EPYC).", "r²SCAN optical spectrum in VASP, 4 runs (100 atoms): 429 to 1,012 s each on 16 vCPUs (AMD EPYC, Intel Xeon).", "r²SCAN response to a field in VASP, with no result: 96 s on 16 vCPUs (AMD EPYC)."]}